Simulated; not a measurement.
{"material": "amorphous SiO₂/largely crystalline HfO₂ with an oxide layer of 50% Be and 50% C, at 3.6×10¹⁴ cations/cm²", "family": "thinner and thicker dipole layers between amorphous silica and largely crystalline hafnia", "design": {"dopant": "Be", "codopant": "C", "share": 50, "cations": 4}, "added_cations_1e14_per_cm2": {"Be": 1.81, "C": 1.81}, "method": "Learned potentials made this structure. NEP89 quenched the two films, and PET-MAD relaxed them, and then, with every mass set to 25 u, melted the middle of the stack at 5000 K, held it at 3200 K for 4.5 ps, cooled it to 1400 K in 9 ps and then to 100 K, and relaxed it. r²SCAN at 500 eV (PAW, Γ point, dipole correction) then relaxed it for up to 12 steps, towards 0.12 eV/Å. Atoms tagged 0 stayed where the potentials put them, and those tagged 2 moved as one body. The undoped stacks' and crystalline oxides' values were calculated beforehand in the DFT code, with the same PAW files. A threshold shift is the vacuum step of a blank, which is the same stack with a layer of HfO₂, less this stack's. In trials with C alone, at eight cations a cell, no chain of bonds joined the silica to the hafnia in 12 of 16 cells. The shift of such a cell is that of two separate faces with the oxide between them, and not of a bonded gate stack. About half of the carbon was free CO₂. The blank's layer has as many cations as this one. What HSE06 adds to the blank is taken from a blank with eight. No cell was tested for whether bonds still join the silica to the hafnia.", "check_against_measurements": "At this dose the method failed its check. With La, Al and Y, mean shifts from the blank were 0.165 V off, where predicting no shift gives 0.166, though the three came out in the measured order. From the stack with no layer, which wasn't the check's zero, they were 0.05 V off. The measured values were interpolated or scaled from other doses, and the other elements and quantities are unchecked at this one. No measured shift was compared for Be. No measured shift was compared for C.", "limits": "There is no silicon channel, gate metal or fixed charge, and the layer was put at the interface by hand. The potentials have no explicit long-range electrostatics. PET-MAD's energies favour large dipoles more than r²SCAN's do, so it probably exaggerates differences between layers. The slab's free faces can set its gap. The melt's height is fixed by an assumed volume for each oxide, which the added thickness mostly repeats.", "note": "This is one small glass. Its step scatters from glass to glass by 0.6 to 1.2 V, depending on the layer, so only the mean of many is a prediction. A state's shares are as the DFT code divides it among the atoms, and another division would give other shares.", "zero_of_the_shifts": "The blank only adds HfO₂ to HfO₂, which should shift nothing, yet its vacuum step lies 0.21 ± 0.05 V from that of the stack with no layer, for an unknown cause. So the zero of these shifts is unsure by about that much, and those from the blank were mostly more negative than the measured ones. This layer's mean shift is negative from the blank and positive from the stack with no layer, so the calculation doesn't show which way it moves a threshold.", "threshold_shift_of_all_cells_V": {"mean": -0.078, "standard_error": 0.097, "cells": 120, "mean_from_the_stack_with_no_layer": 0.145}, "r2SCAN": {"vacuum_step_hafnia_less_silica_eV": -1.09, "slab_gap_eV": 3.992, "highest_filled_state_shares": {"O": 0.96, "Si": 0.0, "Hf": 0.04, "Be": 0.0, "C": 0.0}, "lowest_empty_state_shares": {"O": 0.41, "Si": 0.01, "Hf": 0.58, "Be": 0.0, "C": 0.0}, "threshold_shift_V": -0.301, "largest_force_left_eV_per_angstrom": 0.113, "dopants": {"Be": {"effective_coordination_number": 3.39, "oxygen_bond_angstrom": 1.595, "share_of_its_oxygens_on_Si": 0.5, "share_of_its_oxygens_on_Hf": 0.83}, "C": {"effective_coordination_number": 2.48, "oxygen_bond_angstrom": 1.22, "share_of_its_oxygens_on_Si": 0.0, "share_of_its_oxygens_on_Hf": 0.6}}, "Si_O_Si_bridges": 43, "oxygens_on_one_Si": 10, "O_O_bonds": 0}, "structure_from_the_learned_potentials": {"cell_angstrom": [10.5, 10.5, 28.0], "elements": "O O O O O O O O O O Si O O Si O Si O Si Si Si O O Si O Si Si O O O O O O O O O Si Si Si Si O O O O Si Si Si Si O O O O O O Si O Si Si Si O Si Si O O O Si O O O O O O O O O Hf O O Hf O O O O Hf Hf O Hf Hf O O O O O O O Hf Hf Hf O O O Hf O O O O Hf O O O O O Hf Hf O O O O Hf O O O Hf Hf O O Hf Hf O O O Hf O Hf O O Hf Hf O Hf O Hf O O O Be O Be O C O C O O O", "tags": "1111110101100110011011001100011111101000000011001010110101000101010000002122121222221111211211111221122111122212122222112121221122222111112122111111111111", "positions_angstrom": [[2.122, 4.767, 11.809], [4.689, 6.841, 14.961], [9.214, 9.797, 10.654], [1.129, 0.425, 10.053], [10.066, 5.092, 10.976], [5.362, 2.722, 15.725], [4.453, 9.65, 6.779], [1.786, 0.059, 12.907], [8.537, 1.467, 6.331], [8.615, 7.164, 10.52], [3.36, 5.792, 12.022], [7.376, 3.233, 5.018], [0.946, 4.693, 7.02], [5.575, 5.892, 13.957], [5.958, 0.15, 10.622], [6.876, 3.673, 8.941], [5.668, 2.308, 6.543], [7.137, 8.566, 16.585], [1.529, 1.985, 10.248], [7.638, 4.477, 6.059], [7.575, 4.702, 9.997], [6.967, 2.125, 9.409], [7.037, 1.801, 5.803], [3.736, 7.984, 8.838], [3.102, 0.666, 12.187], [10.267, 10.242, 9.532], [4.227, 7.091, 6.432], [0.634, 2.072, 6.611], [2.06, 8.692, 6.913], [8.499, 8.515, 12.731], [4.523, 5.076, 13.03], [4.089, 5.981, 10.565], [6.589, 6.769, 13.078], [0.519, 2.7, 11.273], [0.376, 8.075, 11.778], [10.15, 5.696, 7.043], [9.343, 8.336, 11.38], [1.544, 3.213, 7.349], [5.978, 0.838, 9.19], [6.539, 0.26, 5.426], [0.088, 8.867, 8.745], [5.784, 6.479, 8.408], [7.687, 3.846, 7.557], [4.573, 2.698, 7.669], [5.332, 9.419, 11.43], [4.824, 7.063, 9.612], [0.469, 8.68, 7.163], [9.09, 5.178, 5.918], [5.621, 8.061, 10.613], [5.279, 3.87, 8.583], [3.774, 9.776, 11.629], [10.352, 9.984, 6.387], [2.943, 1.793, 11.021], [7.106, 8.27, 13.416], [9.738, 0.863, 8.518], [0.582, 4.21, 11.845], [5.798, 6.813, 6.801], [8.916, 5.658, 10.017], [4.536, 1.378, 8.624], [9.944, 0.983, 6.917], [3.575, 8.362, 7.249], [7.375, 8.478, 14.998], [6.461, 5.6, 5.972], [4.009, 1.397, 13.302], [6.073, 9.755, 6.642], [6.475, 5.241, 15.198], [9.519, 5.755, 8.536], [6.605, 8.215, 6.49], [3.15, 3.108, 7.008], [6.627, 10.364, 8.058], [1.504, 2.949, 8.936], [10.481, 7.232, 6.646], [4.614, 1.364, 21.165], [9.246, 5.818, 15.296], [1.112, 8.085, 22.555], [1.11, 9.339, 20.971], [6.436, 5.424, 19.336], [6.361, 5.5, 21.454], [0.984, 0.54, 17.114], [1.114, 6.614, 21.167], [6.36, 4.126, 22.925], [8.108, 9.341, 20.972], [9.862, 5.502, 21.454], [4.614, 2.833, 22.556], [8.623, 8.15, 17.242], [5.97, 1.37, 17.036], [2.563, 9.901, 17.096], [7.235, 2.253, 18.189], [8.111, 6.616, 21.164], [1.361, 6.288, 15.209], [9.45, 1.006, 13.878], [1.115, 4.088, 20.975], [2.016, 3.127, 15.487], [3.607, 8.22, 17.757], [1.567, 8.628, 13.264], [10.181, 7.476, 15.907], [4.737, 6.91, 18.873], [2.864, 1.686, 22.982], [2.861, 4.127, 22.933], [6.007, 9.328, 12.899], [0.692, 2.492, 17.529], [9.857, 1.687, 22.982], [2.864, 6.937, 22.982], [3.893, 0.635, 16.321], [8.053, 5.132, 17.435], [3.661, 2.154, 15.047], [1.044, 7.546, 17.479], [6.361, 9.377, 22.93], [8.112, 1.369, 21.156], [4.612, 6.616, 21.163], [4.321, 5.765, 17.182], [9.859, 0.251, 21.455], [0.416, 4.396, 15.221], [6.36, 6.935, 22.981], [9.862, 6.937, 22.98], [4.618, 9.34, 20.97], [4.609, 4.088, 20.973], [2.861, 0.251, 21.454], [6.503, 9.932, 17.056], [9.645, 5.819, 19.368], [1.111, 1.364, 21.171], [3.022, 7.0, 16.102], [4.613, 8.085, 22.554], [9.856, 3.025, 16.155], [2.862, 9.378, 22.923], [8.112, 2.835, 22.551], [8.242, 3.719, 18.86], [6.357, 7.97, 19.444], [8.112, 4.093, 20.969], [6.366, 1.684, 22.979], [8.111, 8.086, 22.556], [9.86, 4.129, 22.926], [6.364, 0.248, 21.454], [1.035, 4.654, 17.433], [2.643, 2.55, 18.461], [1.078, 6.022, 18.766], [7.807, 6.843, 18.83], [2.936, 5.987, 19.406], [1.112, 2.837, 22.559], [7.715, 1.236, 15.39], [2.863, 5.499, 21.459], [9.857, 9.378, 22.927], [0.017, 8.695, 14.523], [9.921, 2.737, 18.983], [5.544, 6.088, 16.271], [3.026, 0.424, 19.055], [7.927, 5.263, 15.902], [6.336, 7.215, 17.078], [8.606, 1.135, 14.643], [2.888, 7.159, 12.731], [3.453, 1.621, 18.707], [0.073, 4.146, 13.349], [2.558, 8.82, 15.364], [4.708, 1.793, 18.573]]}, "structure_after_r2SCAN": {"cell_angstrom": [10.5, 10.5, 28.0], "elements": "O O O O O O O O O O Si O O Si O Si O Si Si Si O O Si O Si Si O O O O O O O O O Si Si Si Si O O O O Si Si Si Si O O O O O O Si O Si Si Si O Si Si O O O Si O O O O O O O O O Hf O O Hf O O O O Hf Hf O Hf Hf O O O O O O O Hf Hf Hf O O O Hf O O O O Hf O O O O O Hf Hf O O O O Hf O O O Hf Hf O O Hf Hf O O O Hf O Hf O O Hf Hf O Hf O Hf O O O Be O Be O C O C O O O", "tags": "1111110101100110011011001100011111101000000011001010110101000101010000002122121222221111211211111221122111122212122222112121221122222111112122111111111111", "positions_angstrom": [[2.036, 4.766, 11.75], [4.422, 6.674, 15.108], [9.156, 9.788, 10.65], [1.072, 0.428, 10.1], [9.985, 5.14, 11.03], [5.063, 2.556, 15.873], [4.453, 9.65, 6.779], [1.761, -0.066, 13.01], [8.537, 1.467, 6.331], [8.544, 7.184, 10.487], [3.268, 5.782, 12.022], [7.376, 3.233, 5.018], [0.946, 4.693, 7.02], [5.366, 5.822, 14.068], [5.96, 0.14, 10.622], [6.876, 3.673, 8.941], [5.668, 2.308, 6.543], [6.955, 8.444, 16.654], [1.465, 1.997, 10.268], [7.638, 4.477, 6.059], [7.556, 4.711, 9.991], [6.968, 2.126, 9.409], [7.037, 1.801, 5.803], [3.736, 7.984, 8.838], [3.025, 0.597, 12.22], [10.232, 10.229, 9.542], [4.227, 7.091, 6.432], [0.634, 2.072, 6.611], [2.06, 8.692, 6.913], [8.303, 8.473, 12.723], [4.371, 5.04, 13.056], [4.046, 6.007, 10.592], [6.369, 6.746, 13.22], [0.404, 2.728, 11.23], [0.231, 8.079, 11.868], [10.15, 5.696, 7.043], [9.215, 8.34, 11.408], [1.544, 3.213, 7.349], [5.978, 0.838, 9.19], [6.539, 0.26, 5.426], [0.088, 8.867, 8.745], [5.784, 6.479, 8.408], [7.687, 3.846, 7.557], [4.573, 2.698, 7.669], [5.278, 9.426, 11.418], [4.812, 7.059, 9.62], [0.469, 8.68, 7.163], [9.09, 5.178, 5.918], [5.606, 8.058, 10.623], [5.279, 3.87, 8.583], [3.715, 9.79, 11.527], [10.352, 9.984, 6.387], [2.829, 1.798, 11.127], [6.936, 8.243, 13.474], [9.738, 0.863, 8.518], [0.501, 4.216, 11.851], [5.798, 6.813, 6.801], [8.882, 5.682, 10.008], [4.536, 1.378, 8.624], [9.944, 0.983, 6.917], [3.575, 8.362, 7.249], [7.217, 8.439, 15.06], [6.461, 5.6, 5.972], [3.944, 1.283, 13.36], [6.073, 9.755, 6.642], [6.244, 5.118, 15.291], [9.519, 5.755, 8.536], [6.605, 8.215, 6.49], [3.15, 3.108, 7.008], [6.627, 10.364, 8.058], [1.504, 2.949, 8.936], [10.481, 7.232, 6.646], [4.263, 1.22, 21.357], [9.023, 5.603, 15.453], [0.761, 7.942, 22.747], [0.758, 9.195, 21.164], [6.136, 5.268, 19.502], [6.009, 5.357, 21.646], [0.692, 0.293, 17.275], [0.763, 6.47, 21.359], [6.009, 3.982, 23.117], [7.757, 9.197, 21.164], [9.51, 5.359, 21.646], [4.262, 2.69, 22.748], [8.412, 7.992, 17.352], [5.655, 1.211, 17.188], [2.308, 9.718, 17.268], [6.886, 2.103, 18.358], [7.76, 6.473, 21.356], [1.151, 6.066, 15.362], [9.095, 1.005, 13.836], [0.763, 3.944, 21.167], [1.82, 2.953, 15.526], [3.295, 8.027, 17.959], [1.406, 8.522, 13.386], [9.962, 7.262, 16.021], [4.397, 6.701, 19.077], [2.512, 1.542, 23.174], [2.51, 3.983, 23.125], [5.858, 9.315, 12.932], [0.324, 2.249, 17.64], [9.506, 1.544, 23.174], [2.512, 6.794, 23.174], [3.627, 0.431, 16.439], [7.726, 4.944, 17.565], [3.428, 1.926, 15.118], [0.765, 7.213, 17.647], [6.01, 9.234, 23.122], [7.761, 1.225, 21.348], [4.26, 6.472, 21.355], [4.114, 5.61, 17.351], [9.508, 0.108, 21.647], [0.208, 4.184, 15.29], [6.009, 6.791, 23.173], [9.51, 6.793, 23.172], [4.266, 9.196, 21.162], [4.257, 3.945, 21.166], [2.51, 0.108, 21.646], [6.316, 9.809, 17.145], [9.285, 5.621, 19.533], [0.759, 1.22, 21.364], [2.767, 6.803, 16.293], [4.262, 7.941, 22.746], [9.638, 2.754, 16.148], [2.511, 9.234, 23.115], [7.76, 2.692, 22.743], [7.864, 3.585, 19.046], [6.016, 7.798, 19.554], [7.76, 3.949, 21.161], [6.015, 1.54, 23.171], [7.759, 7.942, 22.748], [9.509, 3.985, 23.118], [6.013, 0.105, 21.646], [0.716, 4.371, 17.539], [2.285, 2.343, 18.612], [0.735, 5.69, 18.921], [7.487, 6.706, 18.944], [2.59, 5.776, 19.574], [0.76, 2.693, 22.751], [7.384, 1.143, 15.395], [2.511, 5.355, 21.651], [9.505, 9.235, 23.119], [-0.174, 8.458, 14.614], [9.545, 2.571, 19.066], [5.31, 5.966, 16.395], [2.715, 0.229, 19.229], [7.676, 5.082, 16.029], [6.143, 7.1, 17.13], [8.265, 1.09, 14.629], [2.752, 7.124, 12.765], [3.116, 1.432, 18.86], [0.042, 4.122, 13.372], [2.3, 8.616, 15.547], [4.37, 1.612, 18.716]]}, "run_times": ["melt and quench of 2 cells with the learned potential PET-MAD, 64 runs (154 atoms): 2,190 to 4,213 s each on 4 vCPUs (AMD EPYC, Intel Xeon).", "r²SCAN relaxation, 121 runs (154 atoms): 111 to 4,008 s each on 16 vCPUs (AMD EPYC, Intel Xeon).", "HSE06 single point, 4 runs (154 atoms): 328 to 388 s each on 16 vCPUs (AMD EPYC)."]}